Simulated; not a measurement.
{"formula": "Mg2SnSiN4", "space_group": "I-42m", "property": "vacancy", "of": {"defect": "Si vacancy", "charge": 0}, "method": {"name": "r²SCAN supercell, relaxed in a fixed cell", "program": "dft", "known_error": "In 25 pure metals the vacancy's energy was 0.3 eV from the measured one on average and up to 1.1 eV off, and five vacancies other than O's in compounds with a gap were 0.2 to 1.1 eV too low; no alloy or metallic compound was checked, and of magnetic compounds only two oxides, whose O vacancies were 0.3 and 0.9 eV too high."}, "notes": ["It is in a supercell of 80 atoms that repeats every 10.1 Å.", "In the compound the chemical potential of Si is at most its element's, and wherever it is lower, the vacancy costs less by as much.", "Only the neutral defect was calculated, though in a crystal with a gap a charged one may cost less.", "The values leave out spin–orbit coupling.", "The remaining notes are on the crystal's structure and ground state.", "The gap in r²SCAN is typically 20 to 30% too narrow, by our tests."], "caution": "Some of these results are doubtful; see the notes after them.", "structure": {"cell": {"a": 4.511, "c": 9.482}, "sites": [["Mg", "4d", 0, 0.5, 0.25], ["Sn", "2a", 0, 0, 0], ["Si", "2b", 0, 0, 0.5], ["N", "8i", 0.2196, 0.2196, 0.3866]], "relaxed_in": "r²SCAN", "starting_structure": "a calculated one from the Alexandria database"}, "values": {"formation_energy_with_its_atom_put_in_its_element_eV": 8.36, "element_as": "Si (space group Fd-3m)", "change_of_net_moment_muB": 0.0}, "ground_state": {"method": "r²SCAN", "program": "dft", "energy_above_hull_meV_per_atom": 74, "magnetic_order": "none"}, "notes_on_the_results": {"notes": ["With no atom moved, it would take 14.18 eV in a run without spin, and perhaps far less with spin.", "Relaxing moves the nearest atoms: 4 N by between 1.13 Å inwards and 0.02 Å outwards. That counts only the distance from the site, and the whole move is up to 1.84 Å. The distances that shorten by 0.4 Å or more, to under 3.6 Å, are 1 N–N from 2.80 to 1.27 Å, 2 N–N from 2.92 to 1.39 Å, 2 N–Sn from 3.65 to 2.64 Å, 2 Mg–N from 3.63 to 2.99 Å, 2 Mg–N from 4.84 to 3.08 Å, 2 Mg–N from 3.80 to 3.08 Å and 8 more, which may include new bonds.", "The crystal's gap in r²SCAN is 1.82 eV, and the vacancy leaves 2.0 electrons in it, about 0.5 eV above the valence band. Further filled levels lie up to about 0.2 eV above the valence band.", "A learned potential (PET-OMat) gave DFT its first guess. It also pushed the atoms around this vacancy to look for other minima, and the lowest that it reached in that way led DFT to a higher form. Five further starting structures for DFT had a new bond or two between the vacancy's anions, or one anion moved into the empty site. One of the first kind gave the lowest form. Also relaxed: the same site from a pushed guess, 0.52 eV higher (its largest move is N's 1.94 Å, its shortest new contact is N–N at 1.27 Å and its highest filled level lies about 0.4 eV above the valence band); the same site from a starting structure with bonded anions, 1.04 eV higher (its largest move is N's 2.06 Å, its shortest new contact is N–N at 1.31 Å and its highest filled level lies about 0.6 eV above the valence band); the same site from a starting structure with an anion in the empty site, 1.09 eV higher (its largest move is N's 1.95 Å, its shortest new contact is N–N at 1.45 Å and its highest filled level lies about 0.9 eV above the valence band); the same site from a starting structure with bonded anions, 1.73 eV higher; the same site from the undistorted crystal, 2.90 eV higher."]}, "run_times": {"this_property": ["The learned potential PET-OMat, relaxations of a supercell with a vacancy (79 atoms, 1 defect position): 64 s on 16 vCPUs (AMD EPYC).", "r²SCAN relaxation in a fixed cell, 10 runs (8 k-points): from 33 s (80 atoms, 5 steps) to 1.8 min (79 atoms, 17 steps) on 16 vCPUs (Intel Xeon), summing to 11 min.", "r²SCAN single point, 16 runs (79 atoms): from 23 s (8 k-points) to 87 s (8 k-points, spin-polarised) on 16 vCPUs (Intel Xeon), summing to 13 min.", "r²SCAN single point, 2 runs (8 atoms): 4 s (80 k-points) and 7 s (180 k-points) on 4 vCPUs (AMD EPYC).", "Together these used 6.7 vCPU-hours.", "Its runs, timed or not, include those on the perfect crystal, but not any shared ones behind its element's energy."]}}